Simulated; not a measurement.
{"formula": "Na2BaV2O7", "space_group": "R32", "property": "refractive index and optical absorption", "method": {"name": "r²SCAN by independent particles, moved to HSE06's gap, without excitons, local fields, phonons or spin–orbit coupling", "program": "dft", "known_error": "In our tests on 54 crystals with direct gaps over 1.2 eV, it missed the refractive index measured below the gap by 3% on average, while Abbe numbers were about a quarter too high, and absorption near the edge was often only half the measured."}, "notes": ["The onsets share the error of HSE06's gap. In our tests on 35 oxides of early transition metals to which it gave over 4 eV, HSE06's gap was always wider than the measured one, mostly an edge of absorption, by 1.0 eV on average.", "Coordinates of k are in the reciprocal axes of the conventional cell.", "The remaining notes are on the crystal's structure and ground state.", "In a chromate or an alkali metal's vanadate, the gap in r²SCAN can be too wide, as four were by 15 to 23% in our tests."], "structure": {"cell": {"a": 5.831, "c": 23.851}, "sites": [["Na", "6c", 0, 0, 0.2392], ["Ba", "3a", 0, 0, 0], ["V", "6c", 0, 0, 0.425], ["O", "3b", 0, 0, 0.5], ["O", "18f", 0.0013, 0.2748, 0.5976]], "relaxed_in": "r²SCAN", "starting_structure": "a calculated one from the Alexandria database"}, "values": {"refractive_index_at_long_wavelengths": 1.71, "electronic_permittivity": 2.92, "refractive_index_at_589_nm": 1.75, "refractive_index_at_589_nm_by_polarisation": {"across c": 1.76, "along c": 1.71}, "birefringence_at_long_wavelengths": 0.056, "birefringence_at_589_nm": 0.055, "abbe_number": 26, "onset_of_direct_absorption_at_1_per_μm_eV": 5.23, "onset_above_band_gap_eV": 0.03, "onset_of_direct_absorption_at_10_per_μm_eV": 5.24, "direct_absorption_at_589_nm_per_μm": 0, "efficiency_of_an_ideal_solar_cell_0.5_μm_thick_by_direct_absorption_percent": 0.0}, "ground_state": {"method": "r²SCAN", "program": "dft", "energy_above_hull_meV_per_atom": 80, "magnetic_order": "none"}, "notes_on_the_results": {"notes": ["Every transition is moved up by 1.20 eV, which makes the least direct gap 5.23 eV, as in HSE06. The band gap in HSE06 is 5.20 eV, and without phonons nothing is absorbed between the two.", "The transition across r²SCAN's least direct gap, at the zone-boundary point k = (0.5, 0, 0.5), is weak: its Kane energy 2|p|²/m is 0.36 eV, as a mean over polarisations (0.14 across c and 0.80 along c). The first transition at that point whose mean Kane energy is 1 eV or more lies 2.14 eV higher. But absorption is strong just above that gap, so the transition across the least direct gap doesn't describe the edge.", "Up to 12 eV, the mean ε₂, smoothed by 0.1 eV, has 8 peaks, of which the lowest in energy and the most prominent are 3.2 at 5.5 eV, 5.0 at 6.1 eV, 5.0 at 9.1 eV and 4.8 at 9.8 eV."]}, "run_times": {"this_property": ["HSE06 single point with band energies (12 atoms, 25 k-points, bands at 4 k-points): 15 s on 16 vCPUs (Intel Xeon).", "r²SCAN single point with independent-particle optics (12 atoms, 108 k-points, 109 bands, k·p interpolation between the k-points): 79 s on 4 vCPUs (Intel Xeon).", "r²SCAN single point with independent-particle optics (12 atoms, 108 k-points, 1 k-point for the optics, 40 empty bands): 30 s on 4 vCPUs (Intel Xeon).", "Together these used 11 vCPU-minutes."]}}